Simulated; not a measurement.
{"subject": "2H-MoS₂ with V on 3.12% of the Mo sites (5.8×10²⁰ cm⁻³)", "series": ["Dopants on 3.12% of the Mo sites of 2H-MoS₂ (5.8×10²⁰ cm⁻³)", "V on Mo in 2H-MoS₂"], "host": {"name": "2H-MoS₂", "space_group": "P6_3/mmc", "conventional_vectors_ang": {"a": [3.173, 0.0, 0.0], "b": [-1.587, 2.748, 0.0], "c": [0.0, 0.0, 12.436]}, "about": "Its lattice was relaxed beforehand in our DFT code, with r²SCAN+rVV10. It's the bulk layered crystal, and not a monolayer. Where the cell has several layers, only one holds a dopant.", "conduction_edge_at": "0.53 of the way from Γ to K", "valence_edge_at": "Γ"}, "cell": {"about": "One neutral dopant in a periodic cell with the undoped lattice, so the dopants form an ordered array, all of them substitutional, with no pairs, clusters or compensating defects. It doesn't show whether so much can be dissolved, or how much of it would be active in a real sample. In particular, one neutral dopant can't form a negative DX centre by taking another's electron.", "formula": "Mo31S64V", "nearest_dopants_apart_ang": 12.4, "vectors_ang": [[0.0, 0.0, -12.436], [6.346, -10.992, 0.0], [-6.346, -10.992, 0.0]]}, "structure": {"method": "r²SCAN+rVV10 in VASP 6.6.1 (our patched build), on a k-mesh of 3×3×3, through Γ, with our own optimiser. PBEsol first relaxed 6 starts with no symmetry in a cell of 72 atoms: the dopant on its site, with its neighbours moved out or in, with a bond broken in either of two ways, and shaken. r²SCAN+rVV10 then relaxed the lowest few there, each with the symmetry that it nearly had, and the best once more with no symmetry and a bond stretched. The lowest, and up to three others that might be lower at this concentration, were then relaxed in this cell. A form with less symmetry is taken only if it's lower by about 0.03 eV. In r²SCAN+rVV10, a dopant whose valence differs from the replaced atom's began with a moment, and unless one is given lost it, or was lower without it. A hybrid's own relaxation, which wasn't run, might trap a carrier that this leaves free.", "site": "Mo site, beside 6 S", "point_group": "-6m2", "keeps_the_site's_symmetry": true, "dopant's_move_ang": 0.0, "bonds_ang": ["S 2.351", "S 2.351", "S 2.351", "S 2.351", "S 2.351", "S 2.351"], "the_replaced_atom's_bonds_ang": ["S 2.405", "S 2.405", "S 2.405", "S 2.405", "S 2.405", "S 2.405"], "atoms_near_the_dopant_ang": ["V 0.000 0.000 0.000", "S 0.000 1.790 1.524", "S 0.000 1.790 -1.524", "S -1.550 -0.895 1.524", "S -1.550 -0.895 -1.524", "S 1.550 -0.895 1.524", "S 1.550 -0.895 -1.524", "Mo -1.586 -2.749 0.000", "Mo 1.587 2.748 0.000", "Mo 1.586 -2.749 0.000", "Mo 3.174 0.000 0.000", "Mo -1.587 2.748 0.000", "Mo -3.174 0.000 0.000", "S 0.000 -3.661 1.555", "S 0.000 -3.661 -1.555", "S 3.170 1.830 1.555", "S 3.170 1.830 -1.555", "S -3.170 1.830 1.555", "S -3.170 1.830 -1.555"]}, "lattice_strain": {"method": "r²SCAN+rVV10 in VASP 6.6.1 (our patched build): the doped cell's stress, less the undoped cell's and corrected for the plane waves' cutoff and the forces left on its atoms, over the host's stiffness. This is the strain that would free the cell, to first order, averaged over the dopant's orientations. It includes the free carriers' own effect. The bands below are at the undoped lattice, and the gap's further change is the undoped host's under this strain, in r²SCAN+rVV10.", "known_error": "Against measured lattices, for 17 dopants in Si, Ge, diamond, GaAs, GaSb and two oxides, the median error in the strain over the dopants' density was 0.25 Å³, or 9%, with every sign right, which passed our check. In those oxides, Nb's in SrTiO₃ was 1% too large, and Sn's in In₂O₃ 37% too small. It has no layered host.", "mean_linear_strain_percent": -0.182, "by_axis_percent": {"across c": 0.093, "along c": -0.731}, "linear_strain_over_the_dopants'_density_ang3": -3.15, "gap's_further_change_eV": -0.041}, "bands": {"method": "Each method is a self-consistent run in VASP 6.6.1 (our patched build) on the structure above, with a Gaussian smearing of 0.08 eV and no spin–orbit coupling. Our own script unfolds its orbitals by projecting them on the host's Bloch states. A doped cell's band edge is where most of the weight of the host's edge state has gone, so the dopant's own states may lie in the gap beyond it. Where the dopant splits degenerate states, an edge or valley is the mean of those that fold onto one k-point of the cell. Changes are from the same cell with no dopant, and an edge's own shift is against the mean potential at the cores of the host's atoms beyond the dopant's neighbours. A share on an atom is that of the weight within all the atoms' spheres. Carriers count as free where over half of their orbital (or 35%, if that gives a whole number of them) lies on the host's few states nearest the edge, or nearly all on its nearest dozen, and the edge itself holds some. Two filled orbitals that share one such state evenly count as one. The plane waves reach 330 eV, with the PAW files Mo_sv, S_GW and V_sv. The undoped host's Fermi surface for that many carriers comes from fine k-meshes of its primitive cell, in the same method, at 0 K, and gives the rigid bands' values. The unfolded band's shift and slope at one pair of k-points then give the values with the dopant, and those with the same carriers in a uniform background in its place. Those points lie away from the array's Bragg planes, on HSE06's surface for the nearest of 0.5, 1, 2 or 3 carriers in the cell. An ordered array also slows an orbital just by mixing in the host's states that it folds nearby, as a random alloy wouldn't. So the slope is divided by that which the same mixture of up to 14 of the nearest would have in the rigid bands. The Fermi level and the edges keep the array's repulsion between those states, except among nearly level ones, whose mean is taken. The optical mass is ne²/ε₀ωp², with ωp unscreened, so a measured plasma edge lies lower by about √ε∞. It has no enhancement by phonons. None of these functionals has the carriers' dynamical screening, which narrows a real doped crystal's gap, and only the hybrid has part of their exchange. The array folds host states near the valence edge onto each other, and the dopant's self-consistent potential mixes them. The scattering potential is the root-mean-square matrix element between those that first become nearly level, about 0.48 eV from the edge and 0.57 Å⁻¹ apart, times the cell's volume. Where a second band is nearly level at the same wavevector, the mean includes the element with it too, which may be zero by symmetry. In the Born approximation the rate of scattering between them goes as its square. It isn't a mobility, and says nothing of scattering between other states. It's left out where the dopant mixes them strongly with further levels.", "known_error": "The masses missed our check against measured plasma energies: for 10 pairs of host and dopant, HSE06's median error was 32%, and the meta-GGAs' 19 to 34%. In HSE06, Mo in In₂O₃ got no mass, and counts as a miss. P in Ge was within 1%, Sn in In₂O₃ about 10% too light, C in GaAs 45% too heavy, and Nb in SrTiO₃ 65% too light. Two labs' masses for Al in ZnO themselves differ by a factor of 1.8. The rise of the absorption edge, or of the Fermi level over the valence edge, missed our check: for 10 donors in oxides and GaN, HSE06's was always above the measured one, by a median of 0.24 eV, or 82%, and the meta-GGAs' by 0.23 to 0.29 eV. It had the right order in 39 of the 41 pairs of one lab's samples that differ by over 0.05 eV. The gap's narrowing by carriers missed our check: for Si in β-Ga₂O₃ and Zn in GaAs, HSE06 gave only about 12% of that inferred from measurements, and the meta-GGAs about 5%. In our tests on F in ZnO and Al in Si, a cutoff of 620 eV with finer grids moved the meta-GGAs' change of gap, Fermi level and mass by at most 1%. For Al in 54 atoms of Si, a finer k-mesh moved HSE06's by 3%, 1% and under 1%. The array's shape matters. For 147 dopants in two shapes of cell, scaled to one concentration, r²SCAN's change of gap differed by a median of 0.012 eV (28% of it), and for one in ten by over 0.04 eV, or more than its own size. Between two shapes of cell, for 120 donors and acceptors in r²SCAN, the dopant's effect on the Fermi level differed by a median of 0.006 eV (2% of its depth), and for one in ten by over 0.04 eV (9%). Its effect on the mass differed by under 4% of the mass for nine in ten. ", "HSE06, a screened hybrid": {"k_mesh": "2×2×2, shifted off Γ", "spin": "It was run without spin.", "outcome": "Each dopant gives 1 free hole to the host's valence band, or 5.8×10²⁰ cm⁻³.", "undoped_gap_eV": 1.489, "gap_change_eV": -0.095, "conduction_edge": {"shift_eV": 0.034, "weight_kept_percent": 99, "on_the_dopant_percent": 1.1}, "valence_edge": {"shift_eV": 0.129, "weight_kept_percent": 96, "on_the_dopant_percent": 5.0}, "next_valleys": [{"band": "conduction", "at": "K", "from_the_edge_when_undoped_eV": -0.001, "change_eV": -0.017}], "free_holes": {"with_the_dopant": {"fermi_level_below_the_valence_edge_eV": 0.318, "fermi_level_below_the_conduction_edge_eV": 1.712, "optical_mass_in_electron_masses": 0.747, "unscreened_plasma_energy_eV": 1.03}, "undoped_in_a_uniform_background": {"gap_change_eV": -0.048, "fermi_level_below_the_valence_edge_eV": 0.356, "optical_mass_in_electron_masses": 0.739, "unscreened_plasma_energy_eV": 1.04}, "undoped_with_rigid_bands": {"fermi_level_below_the_valence_edge_eV": 0.343, "optical_mass_in_electron_masses": 0.764, "optical_mass_by_axis": {"across c": 0.71}, "unscreened_plasma_energy_eV": 1.02, "states_at_the_fermi_level_per_eV_cm3": 2.7e+21}}, "band_at_the_fermi_surface": {"slope_over_the_undoped_band's": 1.02, "with_only_the_seven_nearest_put_down_to_the_array": 0.98, "with_the_array's_own_slowing": 0.84, "weight_kept_percent": 82, "on_the_dopant_percent": 8.8, "mostly_in_its_shell": "d", "on_the_replaced_atom_when_undoped_percent": 2.1}, "scattering_potential_for_holes_eV_ang3": 120.0}, "r²SCAN, a meta-GGA": {"k_mesh": "4×4×4, shifted off Γ", "spin": "It was run without spin.", "outcome": "Each dopant gives 1 free hole to the host's valence band, or 5.8×10²⁰ cm⁻³.", "undoped_gap_eV": 1.03, "gap_change_eV": -0.038, "conduction_edge": {"shift_eV": 0.031, "weight_kept_percent": 98, "on_the_dopant_percent": 1.3}, "valence_edge": {"shift_eV": 0.069, "weight_kept_percent": 97, "on_the_dopant_percent": 4.9}, "next_valleys": [{"band": "conduction", "at": "K", "from_the_edge_when_undoped_eV": 0.064, "change_eV": -0.018}], "free_holes": {"with_the_dopant": {"fermi_level_below_the_valence_edge_eV": 0.29, "fermi_level_below_the_conduction_edge_eV": 1.282, "optical_mass_in_electron_masses": 0.838, "unscreened_plasma_energy_eV": 0.974}, "undoped_in_a_uniform_background": {"gap_change_eV": 0.007, "fermi_level_below_the_valence_edge_eV": 0.32, "optical_mass_in_electron_masses": 0.821, "unscreened_plasma_energy_eV": 0.984}, "undoped_with_rigid_bands": {"fermi_level_below_the_valence_edge_eV": 0.321, "optical_mass_in_electron_masses": 0.818, "optical_mass_by_axis": {"across c": 0.758}, "unscreened_plasma_energy_eV": 0.985, "states_at_the_fermi_level_per_eV_cm3": 2.9e+21}, "rigid_bands'_change_with_spin_orbit_coupling": {"fermi_level's_depth_eV": 0.0, "optical_mass_percent": 0}}, "band_at_the_fermi_surface": {"slope_over_the_undoped_band's": 0.98, "with_only_the_seven_nearest_put_down_to_the_array": 0.95, "with_the_array's_own_slowing": 0.84, "weight_kept_percent": 84, "on_the_dopant_percent": 8.4, "mostly_in_its_shell": "d", "on_the_replaced_atom_when_undoped_percent": 2.1}, "scattering_potential_for_holes_eV_ang3": 87.0}, "TASK, a meta-GGA made for band gaps": {"k_mesh": "4×4×4, shifted off Γ", "spin": "It was run without spin.", "outcome": "Each dopant gives 1 free hole to the host's valence band, or 5.8×10²⁰ cm⁻³.", "undoped_gap_eV": 1.225, "gap_change_eV": -0.049, "conduction_edge": {"shift_eV": 0.028, "weight_kept_percent": 98, "on_the_dopant_percent": 1.2}, "valence_edge": {"shift_eV": 0.077, "weight_kept_percent": 96, "on_the_dopant_percent": 5.2}, "next_valleys": [{"band": "conduction", "at": "K", "from_the_edge_when_undoped_eV": -0.072, "change_eV": -0.012}], "free_holes": {"with_the_dopant": {"fermi_level_below_the_valence_edge_eV": 0.301, "fermi_level_below_the_conduction_edge_eV": 1.477, "optical_mass_in_electron_masses": 0.801, "unscreened_plasma_energy_eV": 0.996}, "undoped_in_a_uniform_background": {"gap_change_eV": 0.005, "fermi_level_below_the_valence_edge_eV": 0.334, "optical_mass_in_electron_masses": 0.787, "unscreened_plasma_energy_eV": 1.0}, "undoped_with_rigid_bands": {"fermi_level_below_the_valence_edge_eV": 0.335, "optical_mass_in_electron_masses": 0.785, "optical_mass_by_axis": {"across c": 0.726, "along c": 0.936}, "unscreened_plasma_energy_eV": 1.01, "states_at_the_fermi_level_per_eV_cm3": 2.8e+21}}, "band_at_the_fermi_surface": {"slope_over_the_undoped_band's": 0.98, "with_only_the_seven_nearest_put_down_to_the_array": 0.95, "with_the_array's_own_slowing": 0.82, "weight_kept_percent": 83, "on_the_dopant_percent": 8.8, "mostly_in_its_shell": "d", "on_the_replaced_atom_when_undoped_percent": 2.1}, "scattering_potential_for_holes_eV_ang3": 96.0, "notes": ["In this method the undoped conduction band has another state 0.07 eV further into the gap than the edge that is followed, and so a narrower gap than is given."]}, "LAK, a meta-GGA made for gaps and bonding": {"k_mesh": "4×4×4, shifted off Γ", "spin": "It was run without spin.", "outcome": "Each dopant gives 1 free hole to the host's valence band, or 5.8×10²⁰ cm⁻³.", "undoped_gap_eV": 1.08, "gap_change_eV": -0.043, "conduction_edge": {"shift_eV": 0.032, "weight_kept_percent": 98, "on_the_dopant_percent": 1.3}, "valence_edge": {"shift_eV": 0.075, "weight_kept_percent": 97, "on_the_dopant_percent": 5.0}, "next_valleys": [{"band": "conduction", "at": "K", "from_the_edge_when_undoped_eV": 0.038, "change_eV": -0.016}], "free_holes": {"with_the_dopant": {"fermi_level_below_the_valence_edge_eV": 0.292, "fermi_level_below_the_conduction_edge_eV": 1.328, "optical_mass_in_electron_masses": 0.83, "unscreened_plasma_energy_eV": 0.979}, "undoped_in_a_uniform_background": {"gap_change_eV": 0.003, "fermi_level_below_the_valence_edge_eV": 0.323, "optical_mass_in_electron_masses": 0.812, "unscreened_plasma_energy_eV": 0.99}, "undoped_with_rigid_bands": {"fermi_level_below_the_valence_edge_eV": 0.324, "optical_mass_in_electron_masses": 0.81, "optical_mass_by_axis": {"across c": 0.758, "along c": 0.939}, "unscreened_plasma_energy_eV": 0.99, "states_at_the_fermi_level_per_eV_cm3": 2.9e+21}}, "band_at_the_fermi_surface": {"slope_over_the_undoped_band's": 0.98, "with_only_the_seven_nearest_put_down_to_the_array": 0.95, "with_the_array's_own_slowing": 0.83, "weight_kept_percent": 83, "on_the_dopant_percent": 8.6, "mostly_in_its_shell": "d", "on_the_replaced_atom_when_undoped_percent": 2.1}, "scattering_potential_for_holes_eV_ang3": 91.0}}, "run_times": ["PBEsol relaxation of a doped cell in VASP, 6 runs (72 atoms): 651 to 1,356 s each on 16 vCPUs (AMD EPYC, Intel Xeon).", "r²SCAN+rVV10 relaxation of a doped cell in VASP, 3 runs (72 to 96 atoms): 1,194 to 3,104 s each on 32 vCPUs (AMD EPYC).", "r²SCAN bands of the doped cell in VASP (96 atoms): 1,444 s on 32 vCPUs (AMD EPYC).", "r²SCAN+rVV10 stress of the doped cell in VASP (96 atoms): 1,858 s on 32 vCPUs (AMD EPYC).", "r²SCAN+rVV10 stress of the undoped cell in VASP (96 atoms): 2,568 s on 32 vCPUs (Intel Xeon).", "r²SCAN bands of the undoped cell in VASP (96 atoms): 1,578 s on 32 vCPUs (AMD EPYC).", "r²SCAN bands of the undoped cell with carriers in a uniform background in VASP (96 atoms): 1,029 s on 32 vCPUs (AMD EPYC).", "TASK bands of the doped cell in VASP (96 atoms): 960 s on 32 vCPUs (AMD EPYC).", "TASK bands of the undoped cell in VASP (96 atoms): 1,169 s on 32 vCPUs (AMD EPYC).", "TASK bands of the undoped cell with carriers in a uniform background in VASP (96 atoms): 1,034 s on 32 vCPUs (AMD EPYC).", "LAK bands of the doped cell in VASP (96 atoms): 1,259 s on 32 vCPUs (AMD EPYC).", "LAK bands of the undoped cell in VASP (96 atoms): 840 s on 32 vCPUs (AMD EPYC).", "LAK bands of the undoped cell with carriers in a uniform background in VASP (96 atoms): 1,110 s on 32 vCPUs (AMD EPYC).", "HSE06 bands of the doped cell in VASP (96 atoms): 36,769 s on 32 vCPUs (Intel Xeon).", "HSE06 bands of the undoped cell in VASP (96 atoms): 19,301 s on 32 vCPUs (Intel Xeon).", "HSE06 bands of the undoped cell with carriers in a uniform background in VASP (96 atoms): 12,274 s on 32 vCPUs (AMD EPYC)."]}